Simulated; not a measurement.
{"film": "amorphous InGaZnO₄ of low density (5.53 g/cm³)", "defect": "one added H", "method": "Plane-wave PAW DFT in VASP 6.6.1, with the potentials In_d, Ga_d_GW, Zn, O and H, at 450 eV, in a periodic amorphous cell of about 72 metal atoms, made self-consistent at the one k-point (¼, ¼, ¼). Each run begins with a rough one in PBEsol, which in a charged cell gives a BRMIX warning, as it starts from neutral atoms. Every run is a single point at a structure that r²SCAN relaxed in our DFT code, in a cell that a learned potential had quenched. A defect's structure is a minimum from a search about one site. It needn't be the lowest there, nor its charge the stable one. The cell has one defect for about 100 O, and a uniform background cancels any charge. Its O are matched to the perfect film's by the least movement, which also names any vacant site, and a distance from the defect is from the nearest of that site and its H. r²SCAN and LAK are meta-GGAs, and HSE06 is a screened hybrid. A shift is a core electron's binding energy, as XPS sees it, less its element's mean in the perfect cell. An initial-state shift has no hole, and is that of the depth of r²SCAN's 1s level, for the metals too. A shift with the hole comes from the cost in total energy of taking an electron from one atom's O 1s, In 3d, Ga 2p or Zn 2p shell and out of the cell, while the valence electrons relax, without spin, and the atoms and the other core electrons are held. That cost less the 1s level's depth is set against its mean over eight O, or two atoms of that metal, drawn at random from the perfect cell, and the difference is added to the initial-state shift. A defect's cell is aligned with the perfect one on the levels of the half of the atoms that lie furthest from the defect. The atoms described are any hydroxyl's O, the nearest metal to any H on metal and, where electrons are trapped, the nearby metal or pair of metals whose spheres gain most s electrons in r²SCAN. Beside an H, those must also match the metals that hold the electrons in our DFT code. If that leaves no O or no metal, the most changed one is added, which is that within 4 Å whose 1s level the defect moves most, up or down. In, Ga and Zn count as bonded to O within 2.65, 2.35 and 2.5 Å, and to H within 2.45, 2.2 and 2.25, and H to O within 1.3.", "film's_making": "The film is modelled by 8 cubic, periodic and stoichiometric cells of 168 atoms, with no surface and no hydrogen of their own. A learned potential cooled each from a melt, at 10 K/ps from 1,900 to 700 K, in a swollen box that it then released, which left it less dense, with wider voids. r²SCAN relaxed the cells to zero pressure, though a cube keeps a shear stress of about 1 GPa, and aged them: it put a vacancy (neutral, and +2) or a proton at each O, or a hydride beside each metal atom, relaxed, undid that and relaxed again, and kept any form that was over 0.04 eV lower with no O–O or metal–metal bond. A wider search can still find lower ones. A sputtered or ALD film isn't made so, and its structure may differ.", "known_errors": "An initial-state shift can have the wrong sign beside a defect: in our first 450 or so defects, r²SCAN's hole added 0.4 to 1.0 eV at a hydroxyl, and took 0.3 to 1.0 eV from a metal with trapped electrons, 0.2 ± 0.1 from a hydride's metal and 0.1 ± 0.2 from an O beside a vacancy. Beside a charged defect that was alone, with no free carriers, the shifts would be roughly 0.2 eV higher for each positive charge and lower for each negative one, which can be 100% of them, and that isn't added. The few drawn atoms leave the zero of the shifts with a hole unsure by about 0.04 eV, or 8% of a shift of 0.5 eV. In five defects' cells, a cutoff of 600 eV or four k-points moved r²SCAN's shifts by at most 0.01 eV, or 2% of their mean size. Between gases, such shifts were within about 5% of those of PySCF with all electrons, though each metal had only two or three gases. No larger cell was tried, and no second code has repeated a film.", "lab_check": "Against hydroxyls' measured O 1s shifts in eight crystalline hydroxides and oxyhydroxides, r²SCAN's were 14% (0.16 eV) off on average, mostly too small, which passes our bar of 25%. LAK's and HSE06's were 12% off. In amorphous InGaZnO₄, ZnGa₂O₄ and ZnAl₂O₄, seven separations of O 1s from a metal's line, less the same in that metal's own oxide, were 92% (0.23 eV) off in r²SCAN, which misses that bar, though the sources themselves scatter by 0.1 to 0.3 eV. The shifts of metal–metal bonds in GaSe and InSe had the right sign and were 33% too small, but are too few for a test. No shift at a vacancy or a hydride was checked.", "series": "XPS shifts: added H atoms in amorphous InGaZnO₄ of low density (5.53 g/cm³)", "cell": {"name": "cell 8, site 127", "atoms_with_no_defect": "In24 Ga24 Zn24 O96", "side_Å": 13.19, "film's_density_g/cm³": 5.53}, "charge": "−1", "hydrogen_is": "a hydroxyl", "atoms_within_4_Å_of_the_defect_or_described_below,_by_their_numbers_in_this_cell,_xyz_in_Å": "H 168: 0.00 0.00 0.00; O 127: -0.06 -0.88 0.43; O 110: 0.09 1.20 -1.31; Ga 32: 1.47 0.11 -1.88; In 11: -2.41 -0.77 0.73; O 158: 2.64 -0.25 -0.51; O 122: -2.25 -0.66 -1.42; In 13: 1.89 -1.74 0.99; Ga 43: 0.66 2.73 -0.40; In 8: -0.91 -2.24 -1.49; O 103: 0.44 2.57 1.41; O 91: 0.81 -1.55 -2.42; O 78: -2.48 1.27 1.19; Zn 67: -1.82 1.06 -2.19; O 165: -1.95 -1.60 2.58; Zn 49: -1.36 2.52 2.20; O 148: 0.76 -2.27 2.77; O 120: -1.83 -3.19 0.13; In 6: -0.53 -0.68 3.67; O 146: 2.36 2.96 -1.03; In 19: 2.49 -3.83 -0.79", "about_this_form": ["This form is a minimum in r²SCAN, but not in HSE06. Relaxing it in HSE06 in our DFT code led to another structure, with a move of 1.5 Å and a formation energy about 0.1 eV lower. All values here, HSE06's included, are at r²SCAN's structure.", "Its H is bonded as at charge +1, and metals nearby trap the two further electrons. Except in Ga-rich films with no In, such forms nearly always lie over their site's form at +1 in HSE06, even with the Fermi level at the conduction edge.", "The film doesn't go back once this defect is undone, so its changes include a lasting rearrangement."], "atoms": [{"line": "O 1s of atom 127", "is": "a hydroxyl's O", "neighbours_(and_how_many_O_each_metal_has)": "In at 2.20 Å (4 O), In at 2.38 Å (6 O), In at 2.50 Å (5 O); H at 0.982 Å", "from_the_defect_Å": 0.98, "in_the_perfect_film": "In at 2.13 Å (5 O), In at 2.16 Å (5 O), In at 2.22 Å (5 O), In at 2.34 Å (6 O)", "moved_from_there_Å": 2.24, "initial-state_shift_in_r²SCAN_eV": 0.2, "of_which_the_change_from_the_perfect_film_eV": 0.15, "shift_with_the_hole_eV": {"r²SCAN": 0.54, "LAK": 0.69, "HSE06": 0.53}}, {"line": "In 3d of atom 19", "is": "a metal with a share of the trapped electrons", "neighbours": "O at 2.10, 2.17, 2.23 and 2.36 Å; nearest metal In at 2.80 Å", "from_the_defect_Å": 4.63, "in_the_perfect_film": "O at 2.04, 2.11, 2.16, 2.21 and 2.21 Å; nearest metal In at 3.06 Å", "moved_from_there_Å": 0.27, "s_electrons_gained_in_r²SCAN": 0.11, "initial-state_shift_in_r²SCAN_eV": 0.25, "of_which_the_change_from_the_perfect_film_eV": 0.03, "shift_with_the_hole_eV": {"r²SCAN": -0.25, "LAK": -0.26, "HSE06": -0.27}}, {"line": "In 3d of atom 13", "is": "a metal with a share of the trapped electrons", "neighbours": "O at 2.18, 2.20, 2.22 and 2.25 Å; nearest metal In at 2.80 Å", "from_the_defect_Å": 2.76, "in_the_perfect_film": "O at 2.11, 2.11, 2.13, 2.15 and 2.18 Å; nearest metal In at 3.06 Å", "moved_from_there_Å": 0.43, "s_electrons_gained_in_r²SCAN": 0.11, "initial-state_shift_in_r²SCAN_eV": 0.52, "of_which_the_change_from_the_perfect_film_eV": 0.1, "shift_with_the_hole_eV": {"r²SCAN": 0.05, "LAK": 0.06, "HSE06": 0.04}}], "other_atoms_within_4_Å": {"columns": "the atom (and its neighbours), its distance from the defect in Å, its initial-state shift in r²SCAN, and the change in that from the perfect film, in eV", "rows": ["O 110 (Ga2Zn) 1.77 0.23 0.14", "Ga 32 (4 O) 2.39 0.09 -0.03", "In 11 (6 O, was 4 O) 2.63 -0.67 -0.41", "O 158 (InGa2) 2.70 0.24 -0.46", "O 122 (In2Zn) 2.74 -0.63 -0.38", "Ga 43 (4 O) 2.83 -0.08 0.07", "In 8 (5 O) 2.84 0.11 0.19", "O 103 (Ga2Zn) 2.96 0.37 -0.05", "O 91 (InGaZn) 2.99 0.26 0.22", "O 78 (InGaZn) 3.03 -0.55 -0.27", "Zn 67 (4 O) 3.04 -0.11 -0.10", "O 165 (In3) 3.61 -0.89 -0.59", "Zn 49 (4 O, was 5 O) 3.61 -0.38 0.00", "O 148 (In3Zn) 3.66 0.01 0.01", "O 120 (In3Zn) 3.68 -0.36 0.00", "In 6 (5 O) 3.77 -0.33 -0.25", "O 146 (Ga2Zn) 3.93 -0.27 -0.02"]}, "initial-state_shifts_in_r²SCAN_of_the_cell's_95_O_other_than_a_hydroxyl's": {"mean_change_from_the_perfect_film_of_the_10_within_4_Å_eV": -0.14, "greatest_eV": {"here": 0.95, "at_the_same_sites_in_the_perfect_film": 1.15}, "number_over_+0.8_eV": {"here": 1, "at_the_same_sites_in_the_perfect_film": 2}}, "rough_addition_to_the_shifts_beside_the_defect_if_it_were_alone,_with_no_background_or_free_carriers,_as_a_point_charge_in_the_film's_calculated_static_permittivity_eV": -0.24, "mean_seconds_for_one_hole_on_16_vCPUs,_with_the_last_two_starting_from_r²SCAN's_orbitals": {"the start in PBEsol": 297, "r²SCAN": 409, "LAK": 578, "HSE06": 2839}, "run_times": ["r²SCAN ground state, with core levels and field gradients, in VASP, 2 runs (168 to 169 atoms): 876 to 925 s each on 16 vCPUs (AMD EPYC).", "single points with a core hole in r²SCAN, then LAK, then HSE06, in VASP, 3 runs (169 atoms): 2,826 to 5,606 s each on 16 vCPUs (AMD EPYC, Intel Xeon).", "LAK ground state, with core levels and field gradients, in VASP (169 atoms): 914 s on 16 vCPUs (Intel Xeon).", "HSE06 ground state, with core levels and field gradients, in VASP (169 atoms): 3,986 s on 16 vCPUs (AMD EPYC)."]}